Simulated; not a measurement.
{"formula": "Yb2V2O7", "space_group": "Fd-3m", "property": "band gap", "method": {"name": "HSE06, without phonons or spin–orbit coupling", "program": "dft", "known_error": "In our tests on 44 magnetic insulators of 3d metals, HSE06 missed the measured gap, mostly an edge of absorption, by 0.7 eV on average, and was usually too wide."}, "notes": ["The least direct gap is taken within one spin.", "HSE06 can hold up moments and open a false gap in a compound that is really a metal, as many with one d electron or a mixed valence are.", "HSE06 with spin–orbit coupling isn't set up here for magnets.", "Spin–orbit coupling, which is left out, splits a partly filled f shell, and may change this gap markedly.", "The remaining notes are on the crystal's structure and ground state.", "One compound that might be among its lowest competing phases, Yb₂V₃O₉ (structure by analogy, space group P1, with 28 atoms in its primitive cell), went uncalculated, so the energy above the hull may be too low.", "A real form can lie above another if it is made at high pressure or temperature. DFT can also misrank two forms, as r²SCAN puts rutile above anatase, and hcp Co above bcc.", "r²SCAN binds trivalent Yb too weakly, by about 0.6 eV for each Yb atom beyond its usual error, and divalent YbCl₂ by 0.4, in our tests against measurement. It also puts Yb's filled 4f levels too high, which narrows the gap of a compound of divalent Yb or closes it.", "r²SCAN+U can choose the wrong magnetic order, or give one to a crystal that really has none."], "caution": "The crystal's structure or ground state is in some doubt; see the notes after the results.", "structure": {"origin_choice": 2, "cell": {"a": 9.922}, "sites": [["Yb", "16c", 0, 0, 0], ["V", "16d", 0.5, 0.5, 0.5], ["O", "8a", 0.125, 0.125, 0.125], ["O", "48f", 0.419, 0.125, 0.125]], "relaxed_in": "r²SCAN+U (U = 1 eV on V)", "starting_structure": "a calculated one from the Materials Project"}, "values": {"band_gap_eV": 2.05, "gap_type": "indirect", "valence_top_at": "W", "conduction_bottom_at": "Γ", "least_direct_gap_eV": 2.4, "least_direct_gap_at": "Γ", "band_gap_with_spin_orbit_eV": null, "sizes_of_the_largest_moments_within_atomic_spheres_μB": {"Yb": 0.97, "V": 0.82}}, "ground_state": {"method": "r²SCAN+U", "program": "dft", "energy_above_hull_meV_per_atom": 23, "band_gap_eV": 0.0, "band_gap_with_spin_orbit_eV": 0.0, "magnetic_order": "ferrimagnetic", "kind_of_order_is_decided_in_this_method": false}, "notes_on_the_results": {"notes": ["Both edges belong to the spin of the negative moments.", "The structure was relaxed as a metal's, since r²SCAN+U leaves it no gap.", "The remaining notes are on the crystal's structure and ground state.", "Another structure of this formula, one built by analogy with a form of Ca₂V₂O₇, in space group P-1, lies 12 meV per atom below the crystal.", "The magnetic order is undecided, since the lowest states are too close to rank with confidence.", "The crystal comes out as a metal with its U, which suits insulators: a U favours moments, and an order of charges or orbitals that would open a gap can be missed.", "Spin–orbit coupling takes the ground state's density of states at the Fermi level from 0.55 to 0.90 per eV per atom. So large a change may come from a sharp peak, and is then unreliable."]}, "run_times": {"this_property": ["HSE06 single point (22 atoms, 4×4×4 k-mesh, spin-polarised): 5.8 min on 16 vCPUs (AMD EPYC).", "HSE06 single point with band energies (22 atoms, 4×4×4 k-mesh, bands at 2 k-points, spin-polarised): 7.3 min on 16 vCPUs (AMD EPYC).", "Together these used 3.5 vCPU-hours."]}}